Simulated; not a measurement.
{"formula": "Sc2Fe5SiB2", "space_group": "Pbam", "property": "plasma frequency and Fermi velocity", "method": {"name": "r²SCAN", "program": "The DFT code and BoltzTraP2 26.3.1", "known_error": "In our tests on 28 metals, its plasma frequencies missed the measured ones by 13% in the median and were mostly too high, most of all in the magnets Fe and FeSn, at 1.7 and 2.6 times the measured."}, "notes": ["BoltzTraP2 interpolated the bands from 656 irreducible k-points. The sums over the Fermi surface are at 300 K, without spin–orbit coupling. The plasma frequency is Drude's, unscreened. All electrons are taken to have one mean free path λ, which isn't calculated. Correlations that make electrons heavier are left out.", "These are the figures of the magnetic order that is given, and can change much with that order.", "The remaining notes are on the crystal's structure and ground state.", "r²SCAN puts the magnetic metals Cr, Fe and Co too low in energy beside many of their compounds, so one that has been made can seem unstable, most of all where that element is among its competing phases.", "r²SCAN can give a metal moments that are too large, or that the real one lacks, and can choose the wrong order."], "caution": "The crystal's structure or ground state is in some doubt; see the notes after the results.", "values": {"plasma_frequency_eV": 2.09, "rms_fermi_velocity_1e5_m_per_s": 2.17, "resistivity_times_mean_free_path_1e-16_ohm_m2": 27.6, "lowest_plasma_frequency_eV": 1.62, "highest_plasma_frequency_eV": 2.77, "resistivity_times_mean_free_path_along_best_axis_1e-16_ohm_m2": 17.1, "resistivity_times_mean_free_path_along_worst_axis_1e-16_ohm_m2": 43.4}, "structure": {"cell": {"a": 8.479, "b": 8.927, "c": 3.007}, "sites": [["Sc", "4g", 0.1925, 0.1518, 0], ["Fe", "2b", 0, 0, 0.5], ["Fe", "4h", 0.0443, 0.7112, 0.5], ["Fe", "4h", 0.2132, 0.4117, 0.5], ["Si", "2c", 0, 0.5, 0], ["B", "4g", 0.1121, 0.8714, 0]], "relaxed_in": "r²SCAN", "starting_structure": "a calculated one from the Alexandria database"}, "ground_state": {"method": "r²SCAN", "program": "dft", "energy_above_hull_meV_per_atom": 181, "magnetic_order": "antiferromagnetic", "kind_of_order_is_decided_in_this_method": false}, "notes_on_the_results": {"notes": ["The plasma frequency is 2.77 eV along c, 1.68 along a and 1.62 along b, with a root mean square of 2.09. On their own k-mesh, these sums have 0.40 states per eV and atom at the Fermi level.", "The resistivity times λ is 17.1 × 10⁻¹⁶ Ω m² along c, 36.6 along a and 43.4 along b, with a harmonic mean of 27.6.", "The remaining notes are on the crystal's structure and ground state.", "The crystal's relaxation began in space group P4/mbm with 20 atoms in the primitive cell, and didn't keep that symmetry.", "The magnetic order is undecided, since the lowest states are too close to rank with confidence.", "Against the structure on which the magnetic orders were first compared, the lowest one's relaxation strains the crystal by up to 2.6% and shifts atoms by up to 0.25 Å."]}, "run_times": {"this_property": ["r²SCAN single point with band energies, 6 runs (20 atoms, 400 k-points, spin-polarised): from 42 s (bands at 328 k-points) to 2.2 min (bands at 320 k-points) on 16 vCPUs, summing to 9.4 min.", "BoltzTraP2, band interpolation and Boltzmann transport, 3 runs (20 atoms, 20 bands): from 4 s (100 irreducible k-points) to 7 s (656 irreducible k-points) on 4 vCPUs (AMD EPYC), summing to 15 s.", "Together these used 2.5 vCPU-hours."]}}